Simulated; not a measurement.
{"formula": "CsLiWO4", "space_group": "Cc", "property": "electric field gradients and quadrupole couplings", "method": {"name": "r²SCAN", "program": "dft", "known_error": "In our tests on 74 crystals, 83 quadrupole couplings of various elements lay typically 10% from the measured ones, and within 25% four times in five, though small ones can be far off."}, "notes": ["The gradients are for atoms at rest. Vzz is the tensor's principal value of largest size. A coupling is the size of eQVzz/h, for the isotope's tabulated quadrupole moment Q (Stone, IAEA, INDC(NDS)-0833, 2021). A site's number counts its element's sites in the structure's order.", "Spin–orbit coupling is left out, which can move the gradients at and beside W. In our tests it moved some heavy elements' by next to nothing, and Bi's in Bi₂Se₃ by over half.", "We haven't compared a gradient at W with measurement, so the known error doesn't cover it.", "The remaining notes are on the crystal's structure and ground state.", "In a wide-gap oxide of Ti, V, Nb, Ta, Mo or W, the gap in r²SCAN is typically 0 to 15% below the measured edge of absorption, by our tests."], "values": {"sites": {"Cs": {"Vzz_1e21_V_per_m2": 2.2, "asymmetry": 0.05, "isotope": "133Cs", "quadrupole_coupling_size_MHz": 0.182, "highest_NQR_line_MHz": 0.039}, "Li": {"Vzz_1e21_V_per_m2": -0.02, "asymmetry": 0.24, "Vzz_axis": "at 44° to its shortest bond (to O)", "isotope": "7Li", "quadrupole_coupling_size_MHz": 0.019, "highest_NQR_line_MHz": 0.01}, "W": {"Vzz_1e21_V_per_m2": -1.46, "asymmetry": 0.79}, "O1": {"Vzz_1e21_V_per_m2": 1.12, "asymmetry": 0.08, "isotope": "17O", "quadrupole_coupling_size_MHz": 0.692, "highest_NQR_line_MHz": 0.207}, "O2": {"Vzz_1e21_V_per_m2": 1.01, "asymmetry": 0.12, "isotope": "17O", "quadrupole_coupling_size_MHz": 0.623, "highest_NQR_line_MHz": 0.186}, "O3": {"Vzz_1e21_V_per_m2": 1.03, "asymmetry": 0.35, "isotope": "17O", "quadrupole_coupling_size_MHz": 0.641, "highest_NQR_line_MHz": 0.188}, "O4": {"Vzz_1e21_V_per_m2": 1.0, "asymmetry": 0.14, "isotope": "17O", "quadrupole_coupling_size_MHz": 0.619, "highest_NQR_line_MHz": 0.185}}}, "structure": {"cell": {"a": 10.136, "b": 5.877, "c": 10.285, "beta": 110.13}, "sites": [["Cs", "4a", 0, 0.2359, 0], ["Li", "4a", 0.1209, 0.2444, 0.3725], ["W", "4a", 0.246, 0.2515, 0.7477], ["O", "4a", 0.1415, 0.0409, 0.7902], ["O", "4a", 0.1963, 0.4745, 0.2879], ["O", "4a", 0.2193, 0.2356, 0.5678], ["O", "4a", 0.4264, 0.2056, 0.8448]], "relaxed_in": "r²SCAN", "starting_structure": "a calculated one from the Open Quantum Materials Database"}, "ground_state": {"method": "r²SCAN", "program": "dft", "energy_above_hull_meV_per_atom": 0, "magnetic_order": "none"}, "run_times": {"this_property": ["r²SCAN single point with electric field gradients (14 atoms, 160 k-points): 14 s on 16 vCPUs (Intel Xeon)."]}}